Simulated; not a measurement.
{"material": "amorphous SiO₂/largely crystalline HfO₂ with an oxide layer of 75% Th and 25% Ba", "family": "dipole layers between amorphous silica and largely crystalline hafnia", "design": {"dopant": "Th", "codopant": "Ba", "share": 25}, "added_cations_1e14_per_cm2": {"Ba": 1.81, "Th": 5.44}, "method": "Learned potentials made this structure. NEP89 quenched the two films, and PET-MAD relaxed them, and then, with every mass set to 25 u, melted the middle of the stack at 5000 K, held it at 3200 K for 4.5 ps, cooled it to 1400 K in 9 ps and then to 100 K, and relaxed it. r²SCAN at 500 eV (PAW, Γ point, dipole correction) then relaxed it for up to 12 steps, towards 0.12 eV/Å. Atoms tagged 0 stayed where the potentials put them, and those tagged 2 moved as one body. The undoped stacks' and crystalline oxides' values were calculated beforehand in the DFT code, with the same PAW files. A threshold shift is the vacuum step of a blank, which is the same stack with a layer of HfO₂, less this stack's.", "check_against_measurements": "This method missed its check: for six elements, differences between mean shifts were 0.32 V off, where 0.25 was allowed and predicting no change gives 0.44. That supports a large change's direction, and not its size. The other quantities are unchecked. No measured shift was compared for Ba. No measured shift was compared for Th.", "limits": "There is no silicon channel, gate metal or fixed charge, and the layer was put at the interface by hand. The potentials have no explicit long-range electrostatics. PET-MAD's energies favour large dipoles more than r²SCAN's do, so it probably exaggerates differences between layers. The slab's free faces can set its gap. The melt's height is fixed by an assumed volume for each oxide, which the added thickness mostly repeats.", "note": "This is one small glass. Its step scatters from glass to glass by 0.6 to 1.2 V, depending on the layer, so only the mean of many is a prediction. A state's shares are as the DFT code divides it among the atoms, and another division would give other shares.", "zero_of_the_shifts": "The blank only adds HfO₂ to HfO₂, which should shift nothing, yet its vacuum step lies 0.26 ± 0.05 V from that of the stack with no layer, for an unknown cause. So the zero of these shifts is unsure by about that much, and those from the blank were mostly more negative than the measured ones.", "threshold_shift_of_all_cells_V": {"mean": -0.793, "standard_error": 0.072, "cells": 128, "mean_from_the_stack_with_no_layer": -0.529}, "r2SCAN": {"vacuum_step_hafnia_less_silica_eV": -1.034, "slab_gap_eV": 3.884, "highest_filled_state_shares": {"O": 0.94, "Si": 0.01, "Hf": 0.02, "Th": 0.01, "Ba": 0.01}, "lowest_empty_state_shares": {"O": 0.47, "Si": 0.02, "Hf": 0.04, "Th": 0.4, "Ba": 0.07}, "threshold_shift_V": -0.611, "largest_force_left_eV_per_angstrom": 0.251, "dopants": {"Ba": {"effective_coordination_number": 3.94, "oxygen_bond_angstrom": 2.62, "share_of_its_oxygens_on_Si": 0.5, "share_of_its_oxygens_on_Hf": 0.5}, "Th": {"effective_coordination_number": 5.45, "oxygen_bond_angstrom": 2.322, "share_of_its_oxygens_on_Si": 0.35, "share_of_its_oxygens_on_Hf": 0.71}}, "Si_O_Si_bridges": 41, "oxygens_on_one_Si": 14, "O_O_bonds": 0}, "structure_from_the_learned_potentials": {"cell_angstrom": [10.5, 10.5, 30.0], "elements": "O O O O O O Si Si Si O O O Si O Si Si Si Si O O O O O Si O O O Si O O Si O O O Si O O O Si O O Si O O O O O Si Si O Si O O O O O Si O O Si O Si O Si Si Si O O Si O O O O Hf Hf O Hf Hf O O Hf O O O Hf O O O O O O O Hf O Hf O O O O O Hf Hf O O O Hf Hf Hf O Hf O Hf O O O Hf O Hf O O O O O Hf O O O O O Hf O O Hf O Hf O O O Hf O O Hf Hf O Th Ba O O O O Th O Ba O O O Th O O O O O Th Th Th O", "tags": "1100110000001101000110000111010110110110110000010000101110000101010101111222211212222121212221212122212221121111211212122121111222121111111122121111111111111111111111", "positions_angstrom": [[8.494, 0.163, 17.291], [5.706, 7.847, 12.832], [2.245, 6.961, 6.064], [9.739, 0.756, 5.277], [1.301, 1.308, 11.291], [7.376, 10.339, 10.009], [4.377, 3.445, 6.845], [8.325, 4.834, 6.625], [2.793, 5.748, 6.992], [3.972, 4.904, 6.213], [1.731, 2.239, 8.915], [9.006, 8.667, 5.605], [7.852, 0.156, 15.842], [4.462, 8.305, 10.373], [6.05, 4.673, 8.853], [8.633, 0.695, 10.664], [5.438, 9.182, 6.681], [8.047, 7.608, 6.402], [8.058, 1.578, 7.048], [10.173, 6.029, 12.772], [3.557, 1.925, 12.372], [2.16, 9.079, 7.814], [0.265, 2.458, 6.854], [9.608, 6.411, 8.636], [4.755, 3.789, 8.405], [7.025, 3.862, 9.827], [0.684, 6.252, 15.151], [1.964, 1.69, 12.692], [3.973, 8.956, 6.006], [3.336, 8.674, 12.974], [6.451, 1.424, 6.925], [9.731, 1.302, 9.622], [0.16, 8.538, 13.866], [10.213, 9.863, 7.484], [8.947, 5.98, 11.675], [8.618, 7.249, 14.521], [1.187, 9.284, 5.406], [5.588, 6.051, 9.519], [7.254, 3.367, 11.315], [9.506, 5.06, 7.738], [9.523, 5.872, 10.158], [10.217, 7.023, 14.148], [5.422, 9.258, 8.324], [1.712, 4.614, 7.464], [3.032, 2.526, 6.731], [6.487, 8.022, 6.275], [5.645, 2.652, 6.213], [4.159, 6.798, 9.745], [9.346, 2.083, 6.187], [3.34, 6.514, 8.304], [2.411, 8.58, 6.278], [6.914, 4.845, 7.472], [9.123, 10.226, 11.825], [8.411, 7.38, 8.011], [0.904, 9.926, 9.707], [1.192, 2.926, 13.31], [0.847, 1.084, 9.794], [0.404, 7.352, 8.407], [8.251, 6.157, 5.688], [1.647, 2.975, 7.486], [6.047, 0.08, 6.122], [5.041, 1.387, 12.003], [5.942, 1.275, 8.458], [4.303, 7.88, 11.996], [10.173, 9.781, 5.863], [5.855, 10.47, 9.387], [8.738, 3.546, 5.704], [4.932, 0.547, 10.598], [0.667, 8.96, 8.428], [8.182, 2.066, 11.463], [5.723, 0.327, 13.033], [3.745, 8.895, 18.959], [5.398, 3.731, 20.884], [1.892, 4.351, 23.191], [8.889, 4.344, 23.197], [0.14, 0.209, 22.899], [0.145, 6.934, 24.292], [7.164, 8.068, 20.6], [7.133, 4.79, 15.177], [7.143, 5.46, 22.912], [8.814, 0.205, 19.267], [7.143, 0.21, 22.906], [5.394, 5.79, 24.723], [0.124, 2.931, 22.708], [3.641, 1.681, 24.292], [8.832, 9.423, 21.038], [1.89, 0.541, 24.709], [8.956, 6.914, 20.396], [5.389, 2.979, 24.676], [1.393, 6.947, 19.706], [1.9, 8.234, 24.655], [3.659, 8.183, 22.704], [0.136, 1.682, 24.291], [1.213, 0.996, 16.553], [3.65, 6.936, 24.291], [8.961, 4.168, 21.051], [8.896, 8.231, 24.669], [7.394, 4.205, 19.066], [1.896, 5.794, 24.715], [1.884, 2.981, 24.658], [5.396, 9.596, 23.187], [0.137, 8.199, 20.566], [8.892, 0.536, 24.717], [3.645, 0.21, 22.897], [5.4, 8.232, 24.667], [7.288, 2.837, 20.601], [5.339, 10.373, 19.169], [5.395, 4.345, 23.2], [0.128, 4.168, 18.813], [0.712, 2.843, 17.213], [1.792, 4.115, 21.136], [3.801, 2.413, 16.832], [5.387, 0.536, 24.715], [4.178, 1.135, 20.128], [1.89, 9.216, 21.054], [7.139, 1.682, 24.299], [1.756, 1.578, 20.813], [8.891, 9.595, 23.19], [2.546, 2.496, 18.541], [8.898, 5.789, 24.721], [3.649, 2.932, 22.711], [10.469, 1.591, 18.818], [3.647, 5.458, 22.907], [0.742, 10.101, 15.042], [4.299, 0.479, 17.468], [5.464, 9.24, 21.036], [3.611, 5.093, 19.48], [8.883, 2.979, 24.675], [7.137, 2.929, 22.714], [1.894, 9.6, 23.184], [6.813, 9.394, 15.444], [0.142, 5.457, 22.906], [3.391, 3.03, 20.465], [0.012, 9.454, 19.028], [0.193, 2.805, 20.56], [5.853, 6.62, 20.155], [8.97, 1.641, 20.789], [7.127, 9.181, 18.97], [5.458, 5.026, 18.801], [5.282, 6.348, 17.302], [0.139, 8.182, 22.706], [7.148, 6.936, 24.298], [9.053, 5.313, 19.21], [7.149, 8.18, 22.709], [2.054, 0.202, 19.015], [2.354, 4.957, 13.559], [2.301, 9.116, 15.8], [5.192, 3.454, 17.618], [3.652, 6.372, 11.324], [9.108, 0.037, 14.774], [3.551, 7.391, 20.512], [1.935, 0.412, 13.727], [2.182, 6.493, 17.208], [8.117, 7.318, 11.744], [4.08, 1.632, 15.035], [7.129, 1.572, 15.481], [7.705, 9.043, 13.034], [5.876, 2.85, 12.01], [9.68, 3.3, 16.053], [6.883, 1.246, 19.443], [8.552, 6.37, 17.61], [2.285, 3.792, 16.32], [8.254, 3.151, 14.542], [7.084, 6.809, 16.129], [4.145, 10.045, 14.76], [8.071, 4.575, 12.099]]}, "structure_after_r2SCAN": {"cell_angstrom": [10.5, 10.5, 30.0], "elements": "O O O O O O Si Si Si O O O Si O Si Si Si Si O O O O O Si O O O Si O O Si O O O Si O O O Si O O Si O O O O O Si Si O Si O O O O O Si O O Si O Si O Si Si Si O O Si O O O O Hf Hf O Hf Hf O O Hf O O O Hf O O O O O O O Hf O Hf O O O O O Hf Hf O O O Hf Hf Hf O Hf O Hf O O O Hf O Hf O O O O O Hf O O O O O Hf O O Hf O Hf O O O Hf O O Hf Hf O Th Ba O O O O Th O Ba O O O Th O O O O O Th Th Th O", "tags": "1100110000001101000110000111010110110110110000010000101110000101010101111222211212222121212221212122212221121111211212122121111222121111111122121111111111111111111111", "positions_angstrom": [[7.727, 0.122, 17.26], [5.445, 7.736, 12.905], [2.245, 6.961, 6.064], [9.739, 0.756, 5.277], [1.078, 1.475, 11.286], [7.341, 10.28, 10.0], [4.377, 3.445, 6.845], [8.325, 4.834, 6.625], [2.793, 5.748, 6.992], [3.972, 4.904, 6.213], [1.731, 2.239, 8.915], [9.006, 8.667, 5.605], [7.276, 0.136, 15.747], [4.361, 8.242, 10.396], [6.05, 4.673, 8.853], [8.605, 0.628, 10.663], [5.438, 9.182, 6.681], [8.047, 7.608, 6.402], [8.058, 1.578, 7.048], [9.775, 5.941, 12.821], [3.434, 1.646, 12.313], [2.16, 9.079, 7.814], [0.265, 2.458, 6.854], [9.608, 6.411, 8.636], [4.755, 3.789, 8.405], [6.956, 3.762, 9.796], [0.163, 6.205, 15.204], [1.837, 1.7, 12.69], [3.973, 8.956, 6.006], [2.99, 8.397, 12.91], [6.451, 1.424, 6.925], [9.665, 1.214, 9.56], [-0.454, 8.401, 13.77], [10.213, 9.863, 7.484], [8.666, 5.936, 11.619], [8.07, 7.071, 14.597], [1.187, 9.284, 5.406], [5.6, 6.052, 9.516], [7.134, 3.246, 11.28], [9.506, 5.06, 7.738], [9.424, 5.875, 10.163], [9.654, 6.901, 14.212], [5.422, 9.258, 8.324], [1.712, 4.614, 7.464], [3.032, 2.526, 6.731], [6.487, 8.022, 6.275], [5.645, 2.652, 6.213], [4.141, 6.747, 9.734], [9.346, 2.083, 6.187], [3.34, 6.514, 8.304], [2.411, 8.58, 6.278], [6.914, 4.845, 7.472], [9.028, 10.162, 11.849], [8.411, 7.38, 8.011], [0.921, 9.937, 9.708], [1.327, 3.039, 13.332], [0.79, 1.1, 9.782], [0.404, 7.352, 8.407], [8.251, 6.157, 5.688], [1.647, 2.975, 7.486], [6.047, 0.08, 6.122], [4.932, 1.223, 11.971], [5.942, 1.275, 8.458], [4.117, 7.745, 11.988], [10.173, 9.781, 5.863], [5.849, 10.458, 9.361], [8.738, 3.546, 5.704], [4.87, 0.483, 10.525], [0.667, 8.96, 8.428], [8.135, 2.018, 11.397], [5.552, 0.135, 12.98], [2.965, 8.616, 18.862], [4.655, 3.392, 20.785], [1.129, 4.013, 23.094], [8.126, 4.007, 23.101], [-0.623, -0.128, 22.803], [-0.618, 6.597, 24.196], [6.424, 7.76, 20.492], [6.208, 5.06, 15.308], [6.38, 5.122, 22.816], [8.117, -0.059, 19.187], [6.38, -0.127, 22.81], [4.632, 5.453, 24.627], [-0.638, 2.593, 22.612], [2.878, 1.344, 24.196], [8.059, 9.116, 20.924], [1.127, 0.204, 24.613], [8.206, 6.595, 20.36], [4.626, 2.641, 24.58], [0.651, 6.62, 19.66], [1.137, 7.897, 24.559], [2.896, 7.846, 22.607], [-0.627, 1.345, 24.195], [0.558, 0.795, 16.426], [2.887, 6.599, 24.195], [8.204, 3.844, 20.971], [8.133, 7.894, 24.573], [6.664, 3.892, 18.969], [1.133, 5.457, 24.619], [1.121, 2.643, 24.562], [4.632, 9.258, 23.091], [-0.619, 7.877, 20.47], [8.129, 0.199, 24.62], [2.882, -0.127, 22.801], [4.637, 7.895, 24.57], [6.532, 2.52, 20.511], [4.607, 10.059, 19.034], [4.632, 4.008, 23.103], [-0.608, 3.857, 18.762], [-0.021, 2.615, 17.139], [1.056, 3.795, 21.036], [3.068, 2.178, 16.736], [4.624, 0.198, 24.618], [3.43, 0.805, 19.998], [1.128, 8.899, 20.959], [6.376, 1.345, 24.203], [1.019, 1.253, 20.745], [8.128, 9.258, 23.094], [1.836, 2.189, 18.481], [8.135, 5.451, 24.624], [2.886, 2.594, 22.614], [9.769, 1.278, 18.74], [2.884, 5.121, 22.811], [0.282, 10.006, 14.851], [3.661, 0.22, 17.332], [4.729, 8.919, 20.914], [2.921, 4.812, 19.381], [8.12, 2.642, 24.578], [6.374, 2.592, 22.618], [1.13, 9.262, 23.087], [6.199, 9.384, 15.402], [-0.621, 5.119, 22.81], [2.658, 2.708, 20.373], [-0.734, 9.138, 18.923], [-0.536, 2.492, 20.483], [5.123, 6.289, 20.143], [8.236, 1.338, 20.698], [6.354, 8.752, 18.742], [4.764, 4.777, 18.685], [4.608, 6.261, 17.36], [-0.624, 7.844, 22.61], [6.385, 6.598, 24.202], [8.325, 4.996, 19.163], [6.386, 7.843, 22.612], [1.315, -0.095, 18.946], [1.899, 5.298, 13.361], [1.807, 9.002, 15.568], [4.458, 3.274, 17.427], [3.572, 6.237, 11.248], [8.578, -0.193, 14.798], [2.827, 7.089, 20.423], [1.532, 0.346, 13.594], [1.573, 6.124, 17.227], [7.816, 7.259, 11.638], [3.57, 1.487, 14.963], [6.634, 1.554, 15.306], [7.463, 8.975, 12.991], [5.786, 2.691, 12.022], [8.994, 3.231, 15.992], [6.142, 0.875, 19.43], [7.92, 6.135, 17.607], [1.559, 3.569, 16.358], [7.365, 3.479, 14.669], [6.456, 7.034, 16.34], [3.708, 9.909, 14.656], [7.786, 4.541, 12.067]]}, "run_times": ["melt and quench of 2 cells with the learned potential PET-MAD, 64 runs (166 atoms): 2,287 to 4,981 s each on 4 vCPUs (AMD EPYC, Intel Xeon).", "r²SCAN relaxation, 128 runs (166 atoms): 161 to 1,592 s each on 16 vCPUs (AMD EPYC, Intel Xeon).", "HSE06 single point, 4 runs (166 atoms): 442 to 631 s each on 16 vCPUs (AMD EPYC)."]}